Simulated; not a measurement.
{"formula": "Pd3SbP", "space_group": "P2_1/c", "property": "plasma frequency and Fermi velocity", "method": {"name": "r²SCAN", "program": "The DFT code and BoltzTraP2 26.3.1", "known_error": "In our tests on 28 metals, its plasma frequencies missed the measured ones by 13% in the median and were mostly too high, most of all in the magnets Fe and FeSn, at 1.7 and 2.6 times the measured."}, "notes": ["BoltzTraP2 interpolated the bands from 1283 irreducible k-points. The sums over the Fermi surface are at 300 K, without spin–orbit coupling. The plasma frequency is Drude's, unscreened. All electrons are taken to have one mean free path λ, which isn't calculated. Correlations that make electrons heavier are left out."], "structure": {"cell": {"a": 7.054, "b": 5.504, "c": 9.051, "beta": 101.74}, "sites": [["Pd", "4e", 0.0254, 0.1875, 0.3054], ["Pd", "4e", 0.231, 0.0339, 0.0758], ["Pd", "4e", 0.3627, 0.6837, 0.8905], ["Sb", "4e", 0.4136, 0.1972, 0.8391], ["P", "4e", 0.0494, 0.6907, 0.9509]], "relaxed_in": "r²SCAN", "starting_structure": "a calculated one from the Alexandria database"}, "values": {"plasma_frequency_eV": 2.48, "rms_fermi_velocity_1e5_m_per_s": 3.52, "resistivity_times_mean_free_path_1e-16_ohm_m2": 30.7, "lowest_plasma_frequency_eV": 2.21, "highest_plasma_frequency_eV": 2.65, "resistivity_times_mean_free_path_along_best_axis_1e-16_ohm_m2": 27.5, "resistivity_times_mean_free_path_along_worst_axis_1e-16_ohm_m2": 35.9}, "ground_state": {"method": "r²SCAN", "program": "dft", "energy_above_hull_meV_per_atom": 77, "magnetic_order": "none"}, "notes_on_the_results": {"notes": ["The plasma frequency is 2.65 eV along b, 2.57 at 3° from the normal to the bc plane and 2.21 at 3° from c, with a root mean square of 2.48. On their own k-mesh, these sums have 0.33 states per eV and atom at the Fermi level.", "The resistivity times λ is 27.5 × 10⁻¹⁶ Ω m² along b, 29.8 at 2° from a and 35.9 at 2° from the normal to the ab plane, with a harmonic mean of 30.7."]}, "run_times": {"this_property": ["r²SCAN single point with band energies, 8 runs (20 atoms, 144 k-points): from 32 s (bands at 64 k-points) to 2.0 min (bands at 641 k-points) on 16 vCPUs (Intel Xeon), summing to 9.6 min.", "BoltzTraP2, band interpolation and Boltzmann transport, 4 runs (20 atoms): from 2 s (8 bands, 64 irreducible k-points) to 7 s (9 bands, 1,283 irreducible k-points) on 4 vCPUs (AMD EPYC), summing to 14 s.", "Together these used 2.6 vCPU-hours."]}}